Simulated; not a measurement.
{"property": "core-level binding energies and their shifts (XPS)", "surface": "bare CoSi₂(111), ending in a Si–Co–Si trilayer", "species": "Hf(NMe2)4 (tetrakis(dimethylamido)hafnium), adsorbed whole. 3 of its N are each bonded to 1 Si of the surface; its Hf is bonded to 3 Co of the surface.", "structure_from": "r²SCAN+rVV10 in our DFT code relaxed it, after a search with a learned potential. It's the lowest structure found in which the adsorbate stays whole, and its reactions, which may lead lower, weren't searched for. In that functional it lies at -3.88 eV from the clean slab and the free adsorbate.", "series": ["Core levels after adsorption of compounds of Hf on bare CoSi₂(111), ending in a Si–Co–Si trilayer, changing the ligands", "Core levels after adsorption of the compounds M(NMe2)4 on bare CoSi₂(111), ending in a Si–Co–Si trilayer, changing the central atom M", "Core levels after adsorption of Hf(NMe2)4 on bare silicides and aluminides, changing the compound"], "slab": "The slab was cut from the bulk crystal, with 3 Si–Co–Si trilayers. The lowest is held at the bulk's places. Here its cell has 54 Si, 27 Co, Hf, 8 C, 4 N and 24 H in all, on 1.10 nm², which makes 0.91 of the added species per nm².", "definition": "A binding energy is the energy that takes one electron out of that atom's core shell, with the other electrons relaxed and the nuclei held, as in the main line of an X-ray photoelectron spectrum (XPS). It counts from the Fermi level. For a shift from a gas, the clean face's work function is added. A shift is this line less the other, so that a positive one is a higher binding energy. Its initial-state part is the change in the depth of the shell's Kohn–Sham level without a hole, and its final-state part is the rest, which is negative where the hole is better screened. Satellites, multiplets and vibrations are left out.", "method": "Plane-wave PAW DFT in VASP 6.6.1, in r²SCAN, RPBE and PBEsol, all on that one structure, with a cutoff of 450 eV, real-space projectors, Gaussian smearing of 0.15 eV, a shifted 3×3 mesh, and the Coulomb kernel cut off across the vacuum. The PAW files are Si_GW, Co, Hf_sv_GW, C, N_GW and H. Each energy is the difference of two self-consistent total energies, with and without the hole (ΔSCF). The hole is spherical and has no spin, and the rest of the core is frozen. The runs have no spin. The electron goes to the Fermi level. Our own classical correction, for a charge and its mirror image with the calculated dipole, takes out the repulsion of the hole's periodic images. Charges are Bader's, from critic2, and count the hole's own. They're only a rough guide to a shift, since a hole makes its atom's basin swell, and the border between two atoms of one element moves easily. So a species' gain of Bader electrons overstates what the hole draws from the slab, most of all where its atom is bonded to the surface. A bond here is a distance within about 0.4 Å of the sum of two covalent radii.", "scale": "The calculation gives only differences, so each functional is made to match one measured line of each element, which no shift depends on: Hf 4f7/2 at 14.2 eV from the Fermi level in hafnium (as given by the X-Ray Data Booklet); N 1s at 405.52 eV in NH3 gas (as given by Jana and Herbert, 2023); C 1s at 290.84 eV in CH4 gas (as given by Wang and Chong, 2025); Co 2p3/2 at 778.06 eV from the Fermi level in CoTe₂ (as given by Shelke et al., 2025); Si 2p3/2 at 107.1 eV in SiH4 gas (our estimate from the 107.3 eV that Ozaki et al., 2016 give for Si 2p, which we take for the doublet's centre).", "known_errors": "Our lab check was on faces of metals, clean and with atoms or small molecules. r²SCAN missed 19 measured shifts of the substrate's own top atoms by 0.07 eV on average, or 20% of their mean size (RPBE by 0.06 eV and PBEsol by 0.06 eV), and by 0.1 at most, and had the right sign in 15 of the 15 of 0.2 eV or more. It missed 34 binding energies by 0.20 eV on average, or 0.05% (RPBE by 0.26 eV and PBEsol by 0.27 eV), and by 0.7 at most. In a change of those from one species or surface to another it missed by 0.29 eV, or 23% of the changes' mean size. That met our own marks. It had no case like this one, with such a species on this sort of substrate, so these values' errors may be larger. A transition metal's own line in a compound is less sure: r²SCAN missed 6 measured shifts of Ti, Cr, Fe and Co between gases by 0.45 eV on average, or 18% (HSE06 by 0.30 eV). The scale of Hf and Co is set in a metallic crystal, and carries over to other materials less well. On such scales r²SCAN's binding energies of gases were off from measurements by -0.1 to +0.1 eV for Sn, -1.2 to -0.3 eV for Ti, -1.1 to -0.3 eV for Cr, +0.3 to +0.4 eV for Fe and +0.2 to +0.9 eV for Co (at most 0.3%), and no other element was tested. A distance between such a line and another element's has that error too, and shifts between like compounds should be surer. On the molecules by which we chose the PAW files, r²SCAN's shifts differed on average from those of all-electron PySCF, whose whole core relaxes, by 0.04 eV for Hf (2%; 3 molecules; 0.25 eV in the final-state part alone), 0.04 eV for N (1%; 8 molecules; 0.02 eV in the final-state part alone), 0.05 eV for C (1%; 10 molecules; 0.03 eV in the final-state part alone), 0.04 eV for Co (5%; 2 molecules; 0.17 eV in the final-state part alone) and 0.18 eV for Si (7%; 6 molecules; 0.11 eV in the final-state part alone). In tests on Al, Cu or Ru, a line moved by 0.02 eV on average and 0.07 at most with the holes twice as far apart, at the same coverage (6 holes, in PBEsol); by 0.01 eV on average and 0.02 at most with a finer k-mesh (6 holes, in PBEsol); by 0.04 eV on average and 0.14 at most with a cutoff of 600 eV and exact projectors (6 holes, in r²SCAN). At the top of a tall species the holes' distance moved one by 0.11 eV. No thicker slab of a metal was tested. No shift of a surface species from a free molecule was checked against measurements, and such a one also has the error of the face's vacuum level. The lines are for this coverage, and include the field of the species in the other cells. In three PBEsol tests outside metals, a quarter of the coverage moved a line by 0.14 to 0.37 eV, or 14 to 27% of the species' change to the vacuum level. A line also depends on its structure: bonds 0.02 Å shorter moved one molecule's Hf 4f by 0.22 eV.", "substrate": {"about": "Its own lines are of a hole in a supercell of 81 atoms of the bulk crystal, at the slab's calculated lattice. The scales' crystals have lattices of their own, so even a pure metal's line can differ a little from the one that sets its scale.", "binding_energy_eV": {"Co 2p3/2": {"r²SCAN": 778.54, "RPBE": 778.61, "PBEsol": 778.59}, "Si 2p3/2": {"r²SCAN": 99.39, "RPBE": 99.5, "PBEsol": 99.58}}, "clean_face's_work_function_eV": {"r²SCAN": 5.29, "RPBE": 5.06, "PBEsol": 5.2}, "work_function_with_the_species_in_r²SCAN_eV": 3.31}, "lines": [{"line": "Hf 4f7/2", "atom": "Hf1", "which_is": "Hf in Hf(NMe2)4, bonded to 4 N, and to 3 Co of the surface", "atoms_like_it_with_itself": 1, "bond_lengths_ang": {"N": [2.08, 2.28, 2.28, 2.29], "surface Co": [3.2, 3.26, 3.26]}, "height_over_the_clean_face's_outermost_heavy_atom_ang": 1.8, "binding_energy_eV": {"r²SCAN": 15.8, "RPBE": 15.69, "PBEsol": 15.59}, "shifts": [{"from": "free Hf(NMe2)4's Hf bonded to 4 N", "eV": {"r²SCAN": 0.9, "RPBE": 0.74, "PBEsol": 0.87}, "initial-state_part_in_r²SCAN_eV": 3.36, "final-state_part_in_r²SCAN_eV": -2.46}], "in_r²SCAN": {"bader_charge_without_and_with_the_hole_e": [2.16, 1.86], "species'_gain_of_bader_electrons_with_the_hole": 1.09, "correction_for_the_hole's_images_already_included_eV": -0.01}}, {"line": "N 1s", "atom": "N2", "which_is": "N in Hf(NMe2)4, bonded to 2 C and Hf, and to Si of the surface", "atoms_like_it_with_itself": 3, "bond_lengths_ang": {"C": [1.48, 1.48], "Hf": [2.28], "surface Si": [1.87]}, "height_over_the_clean_face's_outermost_heavy_atom_ang": 1.9, "binding_energy_eV": {"r²SCAN": 398.94, "RPBE": 398.99, "PBEsol": 399.13}, "shifts": [{"from": "free Hf(NMe2)4's N bonded to 2 C and Hf", "eV": {"r²SCAN": 1.28, "RPBE": 1.14, "PBEsol": 1.2}, "initial-state_part_in_r²SCAN_eV": 3.43, "final-state_part_in_r²SCAN_eV": -2.15}], "in_r²SCAN": {"bader_charge_without_and_with_the_hole_e": [-1.51, -1.33], "species'_gain_of_bader_electrons_with_the_hole": 0.53, "correction_for_the_hole's_images_already_included_eV": -0.02}}, {"line": "C 1s", "atom": "C3", "which_is": "C in Hf(NMe2)4, bonded to 3 H and N", "atoms_like_it_with_itself": 8, "bond_lengths_ang": {"H": [1.09, 1.09, 1.09], "N": [1.48]}, "height_over_the_clean_face's_outermost_heavy_atom_ang": 2.5, "binding_energy_eV": {"r²SCAN": 285.42, "RPBE": 285.42, "PBEsol": 285.4}, "shifts": [{"from": "free Hf(NMe2)4's C bonded to 3 H and N (the mean of 8 such atoms, at 290.92 eV in r²SCAN, which lie from 290.85 to 290.98)", "eV": {"r²SCAN": -0.21, "RPBE": -0.36, "PBEsol": -0.29}, "initial-state_part_in_r²SCAN_eV": 1.9, "final-state_part_in_r²SCAN_eV": -2.11}], "in_r²SCAN": {"bader_charge_without_and_with_the_hole_e": [0.29, -0.81], "species'_gain_of_bader_electrons_with_the_hole": 0.51, "range_of_the_like_atoms'_initial-state_shifts_from_this_one_eV": [0.0, 0.16], "correction_for_the_hole's_images_already_included_eV": -0.03}}, {"line": "N 1s", "atom": "N4", "which_is": "N in Hf(NMe2)4, bonded to 2 C and Hf", "atoms_like_it_with_itself": 1, "bond_lengths_ang": {"C": [1.45, 1.45], "Hf": [2.08]}, "height_over_the_clean_face's_outermost_heavy_atom_ang": 3.9, "doubt": "With a hole in every cell the work function is under 2 eV, so the species probably draws too many electrons. In one such test, putting the holes twice as far apart cut those by 30%, and the line by 0.11 eV.", "binding_energy_eV": {"r²SCAN": 398.16, "RPBE": 398.19, "PBEsol": 398.36}, "shifts": [{"from": "free Hf(NMe2)4's N bonded to 2 C and Hf", "eV": {"r²SCAN": 0.49, "RPBE": 0.35, "PBEsol": 0.43}, "initial-state_part_in_r²SCAN_eV": 2.13, "final-state_part_in_r²SCAN_eV": -1.64}], "in_r²SCAN": {"bader_charge_without_and_with_the_hole_e": [-1.28, -1.18], "species'_gain_of_bader_electrons_with_the_hole": 0.67, "correction_for_the_hole's_images_already_included_eV": -0.15}}, {"line": "Co 2p3/2", "atom": "Co5", "which_is": "surface Co bonded to 7 Si, and to Hf of the species", "atoms_like_it_with_itself": 3, "bond_lengths_ang": {"Si": "2.26 to 2.34", "species Hf": [3.2]}, "height_over_the_clean_face's_outermost_heavy_atom_ang": -0.6, "binding_energy_eV": {"r²SCAN": 778.37, "RPBE": 778.44, "PBEsol": 778.43}, "shifts": [{"from": "the substrate's own line", "eV": {"r²SCAN": -0.17, "RPBE": -0.16, "PBEsol": -0.16}, "initial-state_part_in_r²SCAN_eV": -0.07, "final-state_part_in_r²SCAN_eV": -0.1}], "in_r²SCAN": {"bader_charge_without_and_with_the_hole_e": [-1.14, -0.86], "correction_for_the_hole's_images_already_included_eV": 0.0}}, {"line": "Si 2p3/2", "atom": "Si6", "which_is": "surface Si bonded to 3 Co and 2 Si, and to N of the species", "atoms_like_it_with_itself": 3, "bond_lengths_ang": {"Co": [2.26, 2.28, 2.29], "Si": [2.58, 2.61], "species N": [1.87]}, "height_over_the_clean_face's_outermost_heavy_atom_ang": 0.1, "binding_energy_eV": {"r²SCAN": 99.36, "RPBE": 99.46, "PBEsol": 99.53}, "shifts": [{"from": "the substrate's own line", "eV": {"r²SCAN": -0.03, "RPBE": -0.03, "PBEsol": -0.04}, "initial-state_part_in_r²SCAN_eV": -0.07, "final-state_part_in_r²SCAN_eV": 0.04}], "in_r²SCAN": {"bader_charge_without_and_with_the_hole_e": [0.91, 0.05], "correction_for_the_hole's_images_already_included_eV": 0.0}}], "agreement_of_the_functionals": {"shifts_whose_sign_they_agree_on": 5, "shifts_whose_sign_they_disagree_on": 0, "other_shifts_within_0.1_eV_of_zero_in_one_or_more": 1, "their_mean_span": "0.10 eV, or 20% of the shifts' mean size"}, "clean_face's_top_atoms'_binding_energies_in_r²SCAN_eV": ["Si bonded to 3 Co and 3 Si, 0.0 Å deep: 98.54", "Co bonded to 7 Si, 0.7 Å deep: 778.24", "Si bonded to 4 Co and 3 Si, 1.4 Å deep: 99.23", "Si bonded to 4 Co, 2.9 Å deep: 99.33"], "structure": {"about": "In Å, with z along the outward normal. The atoms with lines are numbered, and the rest of the species and the slab's nearest atoms follow.", "cell_ang": [[11.259, 0.0, 0.0], [-5.629, 9.75, 0.0], [0.0, 0.0, 24.0]], "atoms": ["Hf1 0.00 0.00 0.00", "N2 1.96 1.17 0.11", "C3 -1.93 2.51 0.67", "N4 -0.04 0.03 2.08", "Co5 1.80 -1.04 -2.44", "Si6 -0.03 -2.24 -1.76", "N -1.98 1.14 0.10", "C -3.14 0.41 0.67", "H -1.29 3.14 0.05", "H -2.93 2.94 0.67", "H -1.53 2.51 1.68", "H -4.02 1.06 0.67", "H -2.94 0.07 1.68", "H -3.37 -0.45 0.05", "C 1.73 2.47 0.77", "C 3.20 0.61 0.67", "H 2.58 3.14 0.60", "H 0.84 2.96 0.36", "H 1.59 2.31 1.85", "H 3.39 -0.38 0.27", "H 3.14 0.57 1.76", "H 4.04 1.26 0.39", "C -0.88 0.51 3.16", "C 1.09 -0.63 2.70", "H -1.77 1.02 2.81", "H -0.32 1.21 3.80", "H -1.21 -0.32 3.80", "H 1.79 -1.03 1.97", "H 1.65 0.07 3.34", "H 0.77 -1.46 3.34", "C -1.28 -2.73 0.77", "N -0.04 -2.28 0.11", "C 1.07 -3.08 0.67", "H -2.14 -2.21 0.36", "H -1.43 -3.80 0.60", "H -1.20 -2.53 1.85", "H 2.03 -2.74 0.27", "H 1.08 -3.01 1.76", "H 0.93 -4.13 0.39", "Si 1.92 1.15 -1.76", "Si -1.94 1.12 -1.78", "Si -0.01 0.01 -3.30", "Co -0.01 -4.34 -2.60", "Co -1.84 -1.05 -2.47", "Si 3.73 -2.16 -1.86", "Si 1.87 -3.21 -3.26", "Si 3.71 -0.01 -3.26", "Si 1.86 -1.07 -4.78", "Si -1.89 -3.22 -3.27", "Si 5.62 -5.40 -1.90", "Si 1.86 -11.92 -1.90", "Si 1.86 -5.42 -1.97", "Si -0.01 -8.65 -1.97", "Co -0.01 2.12 -2.47", "Si -1.88 -5.42 -1.95", "Co -1.88 -7.57 -2.60", "Si 3.77 -6.50 -3.27", "Si 1.89 -9.76 -3.27", "Co 1.86 -7.57 -2.60", "Co 3.74 -4.32 -2.50", "Co -0.02 -10.82 -2.50"]}, "run_times": ["the ground state of a slab in VASP, in PBEsol and then RPBE and then r²SCAN (118 atoms): 4,134 s on 16 vCPUs (AMD EPYC).", "a core hole of a slab in VASP, in PBEsol and then RPBE and then r²SCAN, 6 runs (118 atoms): 1,432 to 2,542 s each on 16 vCPUs (AMD EPYC, Intel Xeon)."]}